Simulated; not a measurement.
{"formula": "YPdAl", "space_group": "P-62m", "property": "electron–phonon coupling and superconductivity", "method": {"name": "Harmonic phonons and their coupling to the electrons by linear response in r²SCAN, without spin–orbit coupling, and then the isotropic Eliashberg equations, with an assumed μ* of 0.13, the conventional value (arXiv:cond-mat/9604124), which we take at the phonons' root mean square energy", "program": "dft", "known_error": "In our tests on 39 superconductors it gave 0.3 to 5.5 times the measured transition temperature, and typically 1.3 times, on 20 its λ was typically 1.5 times the value inferred from experiment, and a few metals that hardly superconduct, or don't, got transitions of up to 12 K."}, "notes": ["The mesh of phonons stands for a supercell 12 Å wide. The electrons' smearing of 0.4 eV, with which the phonons were calculated, can hide a weak charge-density wave. For the sums over the Fermi surface, the phonons and their coupling were interpolated onto a much denser mesh.", "Spin fluctuations are left out, and if they are strong here they would lower the transition, or remove it.", "Our own script gets the gap at 0 K, which is Δ and not 2Δ, from the isotropic transition by Mitrović's fit, the coherence length from that gap, and the penetration depth from λ and the plasma energy, as means over directions for a crystal without defects.", "The remaining notes are on the crystal's structure and ground state.", "A real form can lie above another if it is made at high pressure or temperature. DFT can also misrank two forms, as r²SCAN puts rutile above anatase, and hcp Co above bcc."], "caution": "Some of these results are doubtful; see the notes after them.", "values": {"electron_phonon_coupling_lambda": 0.51, "lambda_by_the_element_that_moves": {"Y": 0.19, "Pd": 0.22, "Al": 0.1}, "three_lowest_branches_share_of_lambda_percent": 26, "most_strongly_coupled_share_of_the_zone_that_gives_half_of_lambda_percent": 45, "superconducting_temperature_K": 1.0, "superconducting_temperature_at_other_mu_star_K": {"0.10": 1.8, "0.16": 0.53}, "superconducting_temperature_anisotropic_K": 1.2, "superconducting_temperature_by_mcmillans_formula_K": 1.2, "superconducting_temperature_by_allen_and_dynes_formula_K": 1.2, "superconducting_gap_meV": 0.16, "gap_spread_percent": 55, "london_penetration_depth_nm": 57, "coherence_length_nm": 400, "sommerfeld_coefficient_with_phonon_enhancement_mJ_per_K2_per_mol_of_formula_units": 7.2, "states_of_both_spins_at_fermi_level_per_eV_per_atom": 0.68, "plasma_energy_eV": 4.3, "root_mean_square_fermi_speed_1e6_m_per_s": 0.45, "coupling_weighted_logarithmic_mean_phonon_energy_meV": 13, "coupling_weighted_root_mean_square_phonon_energy_meV": 17, "lambda_times_mean_square_phonon_energy_meV2": 150, "phonon_energy_below_which_half_of_lambda_lies_meV": 14, "highest_phonon_energy_meV": 35}, "structure": {"cell": {"a": 7.082, "c": 4.112}, "sites": [["Y", "3f", 0.4155, 0, 0], ["Pd", "1a", 0, 0, 0], ["Pd", "2d", "1/3", "2/3", 0.5], ["Al", "3g", 0.7661, 0, 0.5]], "relaxed_in": "r²SCAN", "starting_structure": "a calculated one from the Materials Project"}, "ground_state": {"method": "r²SCAN", "program": "dft", "energy_above_hull_meV_per_atom": 15, "magnetic_order": "none"}, "notes_on_the_results": {"notes": ["The values aren't for the structure given, but for the one to which it relaxes again in r²SCAN, where its volume is 0.1% larger and its cell's proportions change by 3%.", "The anisotropic transition temperature is from equations that let the gap vary over the Fermi surface, and follow the density of states away from the Fermi level. At a quarter of that temperature, the middle 90% of the states at the Fermi level have gaps of 0.12 to 0.22 meV, a spread of 55% of their mean.", "With an eighth of the points on the mesh for the Fermi surface, λ comes out within 1%, and the transition within 0.1 K. The full mesh's density of states is within 3% of the converged one. The phonons' own mesh wasn't refined. At q = (0, 0, 0.5) and q = (0.5, 0, 0.5) in the reciprocal axes of the cell that is given, where a distortion would double the primitive cell, the phonons are merely interpolated, so an instability there could be missed.", "The remaining notes are on the crystal's structure and ground state.", "The crystal lies 15 meV per atom above another structure of this formula, one from the Materials Project in space group Pnma."]}, "run_times": {"this_property": ["r²SCAN single point, 2 runs (9 atoms): 7 s (96 k-points) and 17 s (588 k-points) on 4 vCPUs (AMD EPYC).", "r²SCAN relaxation (9 atoms, 243 k-points, 8 steps): 27 s on 4 vCPUs (AMD EPYC).", "r²SCAN DFPT electron–phonon coupling with its ground state, Boltzmann resistivity and Eliashberg equations (9 atoms, 324 k-points, 12-point q-mesh, 6,144-point fine k- and q-mesh): 7.6 min on 60 vCPUs (Intel Xeon).", "Together these used 7.6 vCPU-hours."]}}